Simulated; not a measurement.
{"material": "monolayer WSe₂ on Au(111)", "family": "contacts to monolayer semiconductors", "design": {"channel": "WSe2", "contact": "Au", "face": null}, "system": "monolayer WSe₂ on Au(111)", "channel": "WSe₂", "contact": "Au", "contact_structure": "fcc", "contact_face": "(111)", "method": "One unstrained sheet on a slab of the contact, relaxed in r²SCAN+rVV10 by our DFT code, with 0.1 eV of Gaussian smearing, from a structure that the learned potential PET-MAD had chosen and relaxed. The free sheet's HSE06 band edges, with spin–orbit shifts from r²SCAN in VASP, are placed by the electrostatic potential at the sheet's innermost atoms. The values are the cells' weighted mean.", "check_against_measurements": {"summary": "Against published spectra of 18 monolayers on clean conductors (such as those of Bruix et al.), hole barriers were 0.20 eV off (root mean square, and 0.64 at worst), and the change from one channel to another 0.13 eV off, while three monolayer transistors' electron barriers (Xing et al. and Liu et al.) were 0.16 to 0.63 eV under the calculated ones. The change from one contact to another is much less sure: in those spectra it was 0.23 eV off, no better than predicting no change (0.20), and in devices, mostly of thicker flakes that were calculated as one sheet, it was 0.34 eV off against 0.42, a gain that rests on one laboratory's series, with only 5 of 14 large calculated changes measured at half their size or more. One more measured contact gave no result, as its relaxation didn't settle. A later comparison, with one spectrum each of MoSSe, WSSe, PtTe₂, phosphorene, arsenene and PbI₂ (such as that of Sakano et al.), was worse: their hole barriers were 0.38 eV off (0.73 for phosphorene), and a change of channel 0.41 eV, against 0.73 for predicting none. Beyond those, only the dichalcogenides of Mo and W, PtSe₂, InSe and GaSe were compared. The other properties, the metallic compounds and most of the other contacts weren't.", "properties": {"electron barrier": {"bar": "missed, with an error of 0.23 eV in a change of contact in spectra, against 0.20 for predicting no change, though it met the bar in devices and, over all the spectra, for a change of channel", "least_change_taken_as_resolved": "0.45 eV"}, "hole barrier": {"bar": "missed, with an error of 0.23 eV in a change of contact in spectra, against 0.20 for predicting no change, though it met the bar in devices and, over all the spectra, for a change of channel", "least_change_taken_as_resolved": "0.45 eV"}}, "failed": {"a barrier's change between two contacts, against spectra": "an error in a change of 0.23 eV, against a bar of 0.40 and 0.20 for predicting no change, though it beat that against devices"}}, "limits": "This is an ideal, clean and static contact to an undoped sheet, unlike a metal that is evaporated straight onto one. The free sheet's edges are moved rigidly, which leaves out the contact's screening of the gap and the mixing of their states. Barriers read from transistors can be far lower. Only pure Fe, Co and Ni have spin, and no charge density wave is looked for. The sheet can shift one thin slab's work function by up to about 0.3 eV.", "definitions": "The electron barrier is the sheet's conduction edge less the Fermi level, and the hole barrier the Fermi level less its valence edge. The spacing is between the two facing planes of atoms. The work of separation parts the two without letting either relax.", "free_sheet": {"structure": "2H", "lattice_A": [3.299, 3.299], "ionisation_energy_eV": 5.229, "electron_affinity_eV": 3.48}, "values": {"electron_barrier_eV": 0.925, "hole_barrier_eV": 0.824, "work_function_of_slab_underside_eV": 5.267, "vacuum_level_change_on_adding_sheet_eV": -0.847, "rigid_work_of_separation_J_per_m2": 0.616, "spacing_between_outer_planes_A": 2.948}, "cells": [{"contact_thickness": "4 planes", "contact_strains": [0.0035, 0.0035], "area_A2": 65.97, "weight": 0.5, "values": {"electron_barrier_eV": 0.912, "hole_barrier_eV": 0.837, "work_function_of_slab_underside_eV": 5.282, "vacuum_level_change_on_adding_sheet_eV": -0.879, "rigid_work_of_separation_J_per_m2": 0.587, "spacing_between_outer_planes_A": 2.969}, "largest_force_eV_per_A": 0.033, "structure_from_learned_potential": {"cell_A": [[-1.649, 8.57, 0.0], [-6.598, -5.714, 0.0], [0.0, 0.0, 27.642]], "symbols": ["W", "Se", "Se", "W", "Se", "Se", "W", "Se", "Se", "W", "Se", "Se", "W", "Se", "Se", "W", "Se", "Se", "W", "Se", "Se", "Au", "Au", "Au", "Au", "Au", "Au", "Au", "Au", "Au", "Au", "Au", "Au", "Au", "Au", "Au", "Au", "Au", "Au", "Au", "Au", "Au", "Au", "Au", "Au", "Au", "Au", "Au", "Au", "Au", "Au", "Au", "Au", "Au", "Au", "Au", "Au"], "positions_A": [[-10.758, -1.823, 18.968], [-10.754, 0.079, 20.64], [-10.758, 0.086, 17.305], [-12.408, 1.029, 18.971], [-12.406, 2.935, 20.638], [-12.408, 2.929, 17.307], [-9.105, 1.03, 18.966], [-9.108, 2.932, 20.639], [-9.097, 2.934, 17.303], [-10.756, 3.885, 18.966], [-10.758, 5.789, 20.637], [-10.759, 5.793, 17.305], [-5.813, 1.025, 18.966], [-5.806, 2.93, 20.64], [-5.802, 2.93, 17.308], [-7.455, 3.882, 18.97], [-7.461, 5.79, 20.64], [-7.459, 5.785, 17.31], [-9.111, 6.744, 18.967], [-9.109, 8.646, 20.642], [-9.11, 8.643, 17.299], [-1.078, 5.722, 14.305], [-3.266, 3.8, 14.264], [-0.524, 2.862, 14.255], [-5.498, 1.931, 14.268], [-2.747, 0.946, 14.239], [-0.017, -0.003, 14.284], [-4.932, -0.936, 14.262], [-3.843, 6.639, 14.282], [-6.044, 4.764, 14.249], [-7.147, 1.587, 11.855], [-2.749, 5.396, 11.855], [-6.598, -1.27, 11.855], [-4.948, 3.492, 11.855], [-2.199, 2.539, 11.855], [-6.048, -4.126, 11.855], [-4.398, 0.635, 11.855], [-1.649, -0.317, 11.855], [-3.849, -2.222, 11.855], [-6.598, 3.174, 9.448], [-2.199, 6.983, 9.448], [-6.048, 0.317, 9.448], [-4.398, 5.079, 9.448], [-1.649, 4.126, 9.448], [-5.498, -2.539, 9.448], [-3.849, 2.222, 9.448], [-1.1, 1.27, 9.448], [-3.299, -0.635, 9.448], [-4.398, -3.809, 7.0], [-6.598, -5.714, 7.0], [-5.498, 1.904, 7.0], [-2.199, -1.904, 7.0], [-1.1, 5.714, 7.0], [-4.948, -0.952, 7.0], [-3.299, 3.809, 7.0], [-7.147, -2.857, 7.0], [-2.749, 0.952, 7.0]]}, "structure_after_dft": {"cell_A": [[-1.649, 8.57, 0.0], [-6.598, -5.714, 0.0], [0.0, 0.0, 27.642]], "symbols": ["W", "Se", "Se", "W", "Se", "Se", "W", "Se", "Se", "W", "Se", "Se", "W", "Se", "Se", "W", "Se", "Se", "W", "Se", "Se", "Au", "Au", "Au", "Au", "Au", "Au", "Au", "Au", "Au", "Au", "Au", "Au", "Au", "Au", "Au", "Au", "Au", "Au", "Au", "Au", "Au", "Au", "Au", "Au", "Au", "Au", "Au", "Au", "Au", "Au", "Au", "Au", "Au", "Au", "Au", "Au"], "positions_A": [[-10.755, -1.821, 18.852], [-10.753, 0.082, 20.519], [-10.755, 0.091, 17.186], [-12.405, 1.032, 18.854], [-12.402, 2.938, 20.517], [-12.407, 2.93, 17.185], [-9.103, 1.034, 18.851], [-9.105, 2.939, 20.517], [-9.092, 2.937, 17.184], [-10.753, 3.89, 18.848], [-10.756, 5.793, 20.516], [-10.758, 5.8, 17.184], [-5.806, 1.03, 18.851], [-5.804, 2.934, 20.518], [-5.802, 2.934, 17.185], [-7.452, 3.888, 18.853], [-7.457, 5.794, 20.52], [-7.458, 5.79, 17.187], [-9.107, 6.745, 18.852], [-9.105, 8.65, 20.518], [-9.109, 8.647, 17.183], [-1.091, 5.717, 14.249], [-3.277, 3.803, 14.21], [-0.535, 2.848, 14.207], [-5.502, 1.931, 14.214], [-2.758, 0.947, 14.191], [-0.019, -0.006, 14.226], [-4.952, -0.94, 14.21], [-3.86, 6.648, 14.225], [-6.048, 4.764, 14.207], [-7.147, 1.587, 11.869], [-2.749, 5.396, 11.869], [-6.598, -1.27, 11.869], [-4.948, 3.492, 11.869], [-2.199, 2.539, 11.869], [-6.048, -4.126, 11.869], [-4.398, 0.635, 11.869], [-1.649, -0.317, 11.869], [-3.849, -2.222, 11.869], [-6.598, 3.174, 9.553], [-2.199, 6.983, 9.553], [-6.048, 0.317, 9.553], [-4.398, 5.079, 9.553], [-1.649, 4.126, 9.553], [-5.498, -2.539, 9.553], [-3.849, 2.222, 9.553], [-1.1, 1.27, 9.553], [-3.299, -0.635, 9.553], [-4.398, -3.809, 7.195], [-6.598, -5.714, 7.195], [-5.498, 1.904, 7.195], [-2.199, -1.904, 7.195], [-1.1, 5.714, 7.195], [-4.948, -0.952, 7.195], [-3.299, 3.809, 7.195], [-7.147, -2.857, 7.195], [-2.749, 0.952, 7.195]]}}, {"contact_thickness": "5 planes", "contact_strains": [0.0035, 0.0035], "area_A2": 65.97, "weight": 0.5, "values": {"electron_barrier_eV": 0.939, "hole_barrier_eV": 0.811, "work_function_of_slab_underside_eV": 5.252, "vacuum_level_change_on_adding_sheet_eV": -0.816, "rigid_work_of_separation_J_per_m2": 0.646, "spacing_between_outer_planes_A": 2.926}, "largest_force_eV_per_A": 0.006, "structure_from_learned_potential": {"cell_A": [[-1.649, 8.57, 0.0], [-6.598, -5.714, 0.0], [0.0, 0.0, 30.06]], "symbols": ["W", "Se", "Se", "W", "Se", "Se", "W", "Se", "Se", "W", "Se", "Se", "W", "Se", "Se", "W", "Se", "Se", "W", "Se", "Se", "Au", "Au", "Au", "Au", "Au", "Au", "Au", "Au", "Au", "Au", "Au", "Au", "Au", "Au", "Au", "Au", "Au", "Au", "Au", "Au", "Au", "Au", "Au", "Au", "Au", "Au", "Au", "Au", "Au", "Au", "Au", "Au", "Au", "Au", "Au", "Au", "Au", "Au", "Au", "Au", "Au", "Au", "Au", "Au", "Au"], "positions_A": [[-5.12, -2.594, 21.384], [-5.116, -0.693, 23.06], [-5.112, -0.694, 19.717], [-6.762, 0.26, 21.385], [-6.769, 2.164, 23.056], [-6.761, 2.164, 19.725], [-3.469, 0.258, 21.385], [-3.466, 2.164, 23.057], [-3.463, 2.167, 19.727], [-5.118, 3.117, 21.389], [-5.12, 5.024, 23.058], [-5.124, 5.015, 19.723], [-0.17, 0.264, 21.384], [-0.169, 2.166, 23.057], [-0.173, 2.172, 19.72], [-1.818, 3.122, 21.387], [-1.818, 5.025, 23.057], [-1.817, 5.028, 19.724], [-3.471, 5.973, 21.386], [-3.467, 7.879, 23.054], [-3.467, 7.876, 19.724], [-1.11, 5.691, 16.683], [-3.292, 3.802, 16.665], [-0.525, 2.838, 16.699], [-5.507, 1.903, 16.675], [-2.747, 0.963, 16.666], [0.017, -0.005, 16.655], [-4.949, -0.943, 16.713], [-3.842, 6.687, 16.672], [-6.017, 4.772, 16.689], [-7.147, 1.587, 14.263], [-2.749, 5.396, 14.263], [-6.598, -1.27, 14.263], [-4.948, 3.492, 14.263], [-2.199, 2.539, 14.263], [-6.048, -4.126, 14.263], [-4.398, 0.635, 14.263], [-1.649, -0.317, 14.263], [-3.849, -2.222, 14.263], [-6.598, 3.174, 11.861], [-2.199, 6.983, 11.861], [-6.048, 0.317, 11.861], [-4.398, 5.079, 11.861], [-1.649, 4.126, 11.861], [-5.498, -2.539, 11.861], [-3.849, 2.222, 11.861], [-1.1, 1.27, 11.861], [-3.299, -0.635, 11.861], [-4.398, -3.809, 9.452], [-6.598, -5.714, 9.452], [-5.498, 1.904, 9.452], [-2.199, -1.904, 9.452], [-1.1, 5.714, 9.452], [-4.948, -0.952, 9.452], [-3.299, 3.809, 9.452], [-7.147, -2.857, 9.452], [-2.749, 0.952, 9.452], [-3.849, -2.222, 7.0], [-6.048, -4.126, 7.0], [-4.948, 3.492, 7.0], [-1.649, -0.317, 7.0], [-7.147, 1.587, 7.0], [-4.398, 0.635, 7.0], [-2.749, 5.396, 7.0], [-6.598, -1.27, 7.0], [-2.199, 2.539, 7.0]]}, "structure_after_dft": {"cell_A": [[-1.649, 8.57, 0.0], [-6.598, -5.714, 0.0], [0.0, 0.0, 30.06]], "symbols": ["W", "Se", "Se", "W", "Se", "Se", "W", "Se", "Se", "W", "Se", "Se", "W", "Se", "Se", "W", "Se", "Se", "W", "Se", "Se", "Au", "Au", "Au", "Au", "Au", "Au", "Au", "Au", "Au", "Au", "Au", "Au", "Au", "Au", "Au", "Au", "Au", "Au", "Au", "Au", "Au", "Au", "Au", "Au", "Au", "Au", "Au", "Au", "Au", "Au", "Au", "Au", "Au", "Au", "Au", "Au", "Au", "Au", "Au", "Au", "Au", "Au", "Au", "Au", "Au"], "positions_A": [[-5.114, -2.592, 21.233], [-5.112, -0.687, 22.899], [-5.108, -0.69, 19.566], [-6.76, 0.267, 21.232], [-6.764, 2.171, 22.899], [-6.754, 2.17, 19.565], [-3.462, 0.265, 21.233], [-3.462, 2.169, 22.902], [-3.46, 2.172, 19.566], [-5.112, 3.122, 21.235], [-5.114, 5.027, 22.901], [-5.121, 5.02, 19.565], [-0.165, 0.267, 21.23], [-0.166, 2.17, 22.899], [-0.171, 2.18, 19.565], [-1.815, 3.126, 21.234], [-1.813, 5.03, 22.9], [-1.811, 5.032, 19.565], [-3.464, 5.978, 21.232], [-3.462, 7.883, 22.898], [-3.466, 7.879, 19.565], [-1.12, 5.699, 16.642], [-3.302, 3.808, 16.629], [-0.534, 2.847, 16.654], [-5.503, 1.897, 16.635], [-2.743, 0.969, 16.629], [0.009, -0.008, 16.615], [-4.953, -0.943, 16.67], [-3.857, 6.684, 16.629], [-6.032, 4.759, 16.646], [-7.147, 1.587, 14.256], [-2.749, 5.396, 14.256], [-6.598, -1.27, 14.256], [-4.948, 3.492, 14.256], [-2.199, 2.539, 14.256], [-6.048, -4.126, 14.256], [-4.398, 0.635, 14.256], [-1.649, -0.317, 14.256], [-3.849, -2.222, 14.256], [-6.598, 3.174, 11.926], [-2.199, 6.983, 11.926], [-6.048, 0.317, 11.926], [-4.398, 5.079, 11.926], [-1.649, 4.126, 11.926], [-5.498, -2.539, 11.926], [-3.849, 2.222, 11.926], [-1.1, 1.27, 11.926], [-3.299, -0.635, 11.926], [-4.398, -3.809, 9.59], [-6.598, -5.714, 9.59], [-5.498, 1.904, 9.59], [-2.199, -1.904, 9.59], [-1.1, 5.714, 9.59], [-4.948, -0.952, 9.59], [-3.299, 3.809, 9.59], [-7.147, -2.857, 9.59], [-2.749, 0.952, 9.59], [-3.849, -2.222, 7.201], [-6.048, -4.126, 7.201], [-4.948, 3.492, 7.201], [-1.649, -0.317, 7.201], [-7.147, 1.587, 7.201], [-4.398, 0.635, 7.201], [-2.749, 5.396, 7.201], [-6.598, -1.27, 7.201], [-2.199, 2.539, 7.201]]}}], "run_times": ["starting structure from the learned potential PET-MAD, 2 runs (57 to 66 atoms): 28 to 31 s each on 16 vCPUs (AMD EPYC).", "r²SCAN+rVV10 relaxation in our DFT code, 2 runs (57 to 66 atoms): 350 to 773 s each on 16 vCPUs (AMD EPYC).", "r²SCAN+rVV10 single point in our DFT code, 2 runs (57 to 66 atoms): 206 to 279 s each on 16 vCPUs (AMD EPYC, Intel Xeon).", "r²SCAN+rVV10 single points on the whole and its two parts in our DFT code, 2 runs (57 to 66 atoms): 153 to 154 s each on 16 vCPUs (AMD EPYC)."]}